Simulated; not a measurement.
{"formula": "NiCoCrO4", "space_group": "P4_122", "property": "band gap", "method": {"name": "HSE06, without phonons or spin–orbit coupling", "program": "dft", "known_error": "In our tests on 44 magnetic insulators of 3d metals, HSE06 missed the measured gap, mostly an edge of absorption, by 0.7 eV on average, and was usually too wide."}, "notes": ["The least direct gap is taken within one spin.", "HSE06 can hold up moments and open a false gap in a compound that is really a metal, as many with one d electron or a mixed valence are.", "The remaining notes are on the crystal's structure and ground state.", "r²SCAN+U can choose the wrong magnetic order, or give one to a crystal that really has none."], "values": {"band_gap_eV": 1.67, "gap_type": "indirect", "valence_top_at": "Γ", "conduction_bottom_at": "Z", "least_direct_gap_eV": 1.71, "least_direct_gap_at": "Γ", "sizes_of_the_largest_moments_within_atomic_spheres_μB": {"Co": 2.88, "Cr": 2.4, "Ni": 1.64, "O": 0.11}}, "structure": {"cell": {"a": 5.816, "c": 8.346}, "sites": [["Ni", "4a", 0, 0.251, 0], ["Co", "4c", 0.2453, 0.2453, 0.375], ["Cr", "4b", 0.5, 0.249, 0], ["O", "8d", 0.0134, 0.2574, 0.7544], ["O", "8d", 0.2591, 0.4886, 0.9872]], "relaxed_in": "r²SCAN+U (U = 2.4 eV on Ni, 2.3 eV on Co and 1 eV on Cr)", "starting_structure": "a calculated one from the Open Quantum Materials Database"}, "ground_state": {"method": "r²SCAN+U", "program": "dft", "energy_above_hull_meV_per_atom": 22, "band_gap_eV": 0.41, "magnetic_order": "ferrimagnetic"}, "notes_on_the_results": {"notes": ["Both edges belong to the majority spin."]}, "run_times": {"this_property": ["HSE06 single point with band energies (28 atoms, 32 k-points, bands at 3 k-points, spin-polarised): 80 s on 16 vCPUs (AMD EPYC)."]}}